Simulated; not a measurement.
{"formula": "CuPtSbO6", "space_group": "C2/c", "property": "electric field gradients and quadrupole couplings", "method": {"name": "r²SCAN+U (U = 3 eV on Cu)", "program": "dft", "known_error": "In our tests on 74 crystals, none a known magnet or with a U, 83 quadrupole couplings lay typically 10% from the measured ones, but small ones can be far off, and in four salts with nearly degenerate d orbitals Fe's Mössbauer splittings were mostly 1.6 to 3 times too large."}, "notes": ["The gradients are for atoms at rest. Vzz is the tensor's principal value of largest size. A coupling is the size of eQVzz/h, for the isotope's tabulated quadrupole moment Q (Stone, IAEA, INDC(NDS)-0833, 2021). A site's number counts its element's sites in the structure's order.", "Spin–orbit coupling is left out, which can move the gradients at and beside Pt and Sb. In our tests it moved some heavy elements' by next to nothing, and Bi's in Bi₂Se₃ by over half.", "The gradients are those of the magnetic state, whose order, uneven filling of the orbitals or slight distortion can give a site a gradient or an asymmetry that the structure's symmetry forbids. Where it makes a site's atoms differ, the largest is given. An NQR line leaves out the hyperfine field of that order, which would split it.", "The remaining notes are on the crystal's structure and ground state.", "In our tests on ten oxides and oxychlorides of divalent Cu, the gap in r²SCAN with a U missed measured ones by 0.4 eV on average, and was from 1.0 too narrow to 0.4 too wide.", "With spin–orbit coupling a gap in r²SCAN+U is usually too narrow, so it needn't be nearer the real one than the gap without.", "r²SCAN+U can choose the wrong magnetic order, or give one to a crystal that really has none.", "Where Cu is beyond divalent, the gap and the moments can be false: r²SCAN with a U gave both to LaCuO₃, whose films are paramagnetic metals (Wang et al., arXiv:2504.07369, 2025).", "With a U, an order of the d orbitals can distort a crystal far more than it really does."], "caution": "Some of these results are doubtful; see the notes after them.", "values": {"sites": {"Cu": {"Vzz_1e21_V_per_m2": -19.2, "asymmetry": 0.12, "Vzz_axis": "at 89° to its shortest bond (to O)", "isotope": "63Cu", "quadrupole_coupling_size_MHz": 102, "highest_NQR_line_MHz": 51.2}, "Pt": {"Vzz_1e21_V_per_m2": null}, "Sb": {"Vzz_1e21_V_per_m2": 8.51, "asymmetry": 0.07, "isotope": "121Sb", "quadrupole_coupling_size_MHz": 112, "highest_NQR_line_MHz": 33.5}, "O1": {"Vzz_1e21_V_per_m2": -7.0, "asymmetry": 0.92, "isotope": "17O", "quadrupole_coupling_size_MHz": 4.33, "highest_NQR_line_MHz": 1.16}, "O2": {"Vzz_1e21_V_per_m2": -12.0, "asymmetry": 0.27, "isotope": "17O", "quadrupole_coupling_size_MHz": 7.43, "highest_NQR_line_MHz": 2.2}, "O3": {"Vzz_1e21_V_per_m2": -14.4, "asymmetry": 0.34, "isotope": "17O", "quadrupole_coupling_size_MHz": 8.91, "highest_NQR_line_MHz": 2.61}}}, "structure": {"cell": {"a": 5.409, "b": 8.697, "c": 8.73, "beta": 97.46}, "sites": [["Cu", "4a", 0, 0, 0], ["Pt", "4e", 0, 0.331, 0.25], ["Sb", "4e", 0, 0.6733, 0.25], ["O", "8f", 0.1209, 0.4974, 0.1292], ["O", "8f", 0.1587, 0.1689, 0.1304], ["O", "8f", 0.16, 0.1722, 0.6285]], "relaxed_in": "r²SCAN+U (U = 3 eV on Cu)", "starting_structure": "a calculated one from the Alexandria database"}, "ground_state": {"method": "r²SCAN+U", "program": "dft", "energy_above_hull_meV_per_atom": 99, "magnetic_order": "antiferromagnetic"}, "notes_on_the_results": {"notes": ["In 10²¹ V/m², Vzz comes out as +10.5 (asymmetry 0.78) at Pt. That isn't given as a value, since it's what is left of large parts that cancel, on which our codes have disagreed.", "Among the atoms of Cu, Vzz lies along 2 different directions.", "By Löwdin's projections, Cu's d orbitals hold 9.22 electrons, and dxy + dx²−y² − (dxz + dyz)/2 − dz² is −0.70, with z along the axis of Vzz. These counts move charge from anions to cations, so they compare only between sites with like neighbours, and to about 0.03 electron. A positive imbalance makes Vzz more positive, but uneven p orbitals, which aren't counted, often outweigh it.", "Where the asymmetry is near 1, Vzz's sign and axis say little.", "The remaining notes are on the crystal's structure and ground state.", "The crystal's relaxation began in space group P-31c with 18 atoms in the primitive cell, and didn't keep that symmetry.", "The electrons with a U may settle in several states, and this is the lowest that a search found in this cell."]}, "run_times": {"this_property": ["r²SCAN+U single point with electric field gradients (36 atoms, 216 k-points, spin-polarised): 77 s on 16 vCPUs (AMD EPYC).", "r²SCAN+U single point (36 atoms, 216 k-points, spin-polarised): 96 s on 16 vCPUs (AMD EPYC).", "Together these used 46 vCPU-minutes."]}}